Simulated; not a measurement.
{"formula": "Zr2ON2", "space_group": "P1", "property": "point defect", "of": {"defect": "interstitial O"}, "method": {"name": "r²SCAN supercell at one k-point, searched from several starting structures in PBEsol, corrected for its size, and set against HSE06's band edges", "program": "VASP 6.6.1, with our DFT code for the band edges and the permittivity, and pydefect 0.10.1 for the correction"}, "notes": ["Charges from +2 to −2 were calculated, in a supercell of 80 atoms whose images lie 10.1 Å apart. There, at one mean-value k-point, away from Γ, VASP relaxed 16 defect structures with PBEsol, and then, with r²SCAN, the best at each charge that the defect held. A relaxation stops, often at its first step in the second functional, once it is predicted to gain under 4 meV more in the first or 8 meV in the second, and that gain is counted. One that runs out of steps may have up to 50 meV left. The size correction (after Kumagai and Oba) uses a static permittivity of 26 to 30 by axis.", "Only its likeliest places were calculated, so a lower one may have been missed. Only the nearest neighbours are listed, so longer bonds may be left out. HSE06 often makes so wide a gap too narrow, by a few tenths of an eV or, in the widest, by over 2 eV, so levels may lie further from one edge or both than is given, and one just inside the true gap may be missed. The edges' error also passes into the formation energies of charged states, and of those with a shallow or localised carrier.", "The remaining notes are on the crystal's structure and ground state.", "The gap in r²SCAN is typically 20 to 30% too narrow, by our tests."], "caution": "Some of these results are doubtful; see the notes after them.", "structure": {"cell": {"a": 8.784, "b": 8.788, "c": 8.79, "alpha": 109.63, "beta": 109.41, "gamma": 109.35}, "sites": [["Zr", "1a", 0, 0, 0], ["Zr", "1a", 0.0012, 0.4944, 0.5106], ["Zr", "1a", 0.0302, 0.2719, 0.8198], ["Zr", "1a", 0.21, 0.2385, 0.5383], ["Zr", "1a", 0.2387, 0.0142, 0.7858], ["Zr", "1a", 0.2442, 0.5279, 0.2992], ["Zr", "1a", 0.2882, 0.8159, 0.0389], ["Zr", "1a", 0.4627, 0.7696, 0.749], ["Zr", "1a", 0.4892, 0.0564, 0.5672], ["Zr", "1a", 0.5119, 0.5708, 0.0764], ["Zr", "1a", 0.529, 0.2729, 0.3287], ["Zr", "1a", 0.7157, 0.7443, 0.5426], ["Zr", "1a", 0.7391, 0.5291, 0.7797], ["Zr", "1a", 0.7413, 0.0186, 0.2923], ["Zr", "1a", 0.7876, 0.3154, 0.0439], ["Zr", "1a", 0.9616, 0.7697, 0.2564], ["O", "1a", 0.0242, 0.7512, 0.0315], ["O", "1a", 0.2342, 0.5567, 0.0456], ["O", "1a", 0.2908, 0.3005, 0.824], ["O", "1a", 0.4725, 0.4809, 0.2714], ["O", "1a", 0.5227, 0.0641, 0.8366], ["O", "1a", 0.7342, 0.2477, 0.2363], ["O", "1a", 0.7813, 0.2852, 0.7797], ["O", "1a", 0.9894, 0.0372, 0.2551], ["N", "1a", 0.0071, 0.2542, 0.0601], ["N", "1a", 0.0186, 0.5684, 0.2999], ["N", "1a", 0.2052, 0.7559, 0.7557], ["N", "1a", 0.2159, 0.9833, 0.5178], ["N", "1a", 0.2618, 0.49, 0.5256], ["N", "1a", 0.2816, 0.0721, 0.0606], ["N", "1a", 0.4769, 0.3012, 0.5524], ["N", "1a", 0.4851, 0.7976, 0.5154], ["N", "1a", 0.5129, 0.0191, 0.324], ["N", "1a", 0.5205, 0.7866, 0.0185], ["N", "1a", 0.7003, 0.5104, 0.012], ["N", "1a", 0.72, 0.7672, 0.8053], ["N", "1a", 0.7611, 0.7989, 0.3323], ["N", "1a", 0.7878, 0.5335, 0.556], ["N", "1a", 0.974, 0.2637, 0.5613], ["N", "1a", 0.9777, 0.9957, 0.742]], "relaxed_in": "r²SCAN", "starting_structure": "a calculated one from the Materials Project"}, "values": {"host_band_gap_eV": 2.65, "stable_charges": [0, -2], "further_charges_may_be_stable": true, "transition_levels": [{"charges": "0/-2", "above_valence_band_eV": 0.57, "below_conduction_band_eV": 2.08}], "formation_energy_with_fermi_level_at_valence_band_top_eV": {"0": 3.86, "-2": 5.0}, "formation_energy_with_fermi_level_in_mid_gap_eV": 2.35, "growth_for_these_energies": {"favours_the_defect": "most", "chemical_potentials_from_elements_at_0_K_eV": {"O": -4.17}, "in_equilibrium_with": ["N₂ gas at 1000 K and 1 bar", "solid Zr₄O₅N₂ from the Materials Project"]}, "opposite_growth": {"chemical_potentials_from_elements_at_0_K_eV": {"O": -4.2}, "in_equilibrium_with": ["solid ZrN from our own calculations"], "adds_to_formation_energy_eV": 0.04}}, "ground_state": {"method": "r²SCAN", "program": "our DFT code", "energy_above_hull_meV_per_atom": 0, "magnetic_order": "none"}, "notes_on_the_results": {"notes": ["Aligned by the mean electrostatic potential, HSE06's valence-band top lies 0.48 eV below r²SCAN's, and its conduction-band bottom 0.22 eV above r²SCAN's, whose gap is 1.96 eV with the supercell's settings. Unless it is said below, a deep level stays put while those edges move, so its depth changes by that edge's shift.", "The level (0/−2) takes more than one electron at once (negative U), and there the charge −1 lies 0.29 eV higher with its hole self-trapped (and its self-interaction taken out).", "At a charge of −2, it has 4 Zr at 2.15 to 2.19 Å, 3 O at 2.44 to 2.53 Å and 3 N at 2.52 to 2.60 Å. At a charge of 0, it has 1 N at 1.45 Å.", "From its element at 0 K, whatever else that would form, it costs 4.17 eV less.", "The following capture's numbers are only for information, and aren't settled, since one of its two states is never stable. At a charge of −1 the defect can capture an electron from the conduction-band bottom, which frees 2.37 eV. The atoms then move, by 1.7 amu^½ Å in mass-weighted distance, and give 0.76 eV to phonons, so the emission peaks at 1.61 eV. Of that relaxation, 0.21 eV is the correction for the cell's size, mostly for the ions' polarisation beyond it. The motion and its forces are only those within the cell. By the forces that set off that motion, the phonons' mean energy is 59 meV, and so the Huang–Rhys factor is 13. That makes the band 0.50 eV wide at half its height in the cold, and 0.55 eV at 300 K. The two states' parabolas cross 0.85 eV up, which is the classical barrier to capture without light. Any error in HSE06's gap passes into these energies. This capture is at the level (−1/−2), 0.28 eV above the valence-band top and 2.37 eV below the conduction-band bottom. That isn't among the levels above, since the state at a charge of −1 misses being stable by 0.29 eV where it comes nearest. In that state the hole traps itself. 36% of its orbital is on one N, with 18% in all on two more N nearby. The first N's 4 bonds to Zr, of 2.10 to 2.22 Å, lengthen by between 0.01 and 0.12 Å.", "At a charge of +1, r²SCAN's own state would be stable. It is left out, since this method can't put a further hole's energy on the same footing as the trapped first one's, so the defect may well turn positive.", "These further numbers aren't settled. States at a charge of +2 and +1 aren't counted, since this method can't put a further, loosely held hole on the same footing as the trapped first one. If they are counted, then by r²SCAN's own states, at +2, +1, 0 and −2, without the trapped one, (+2/+1) lies 0.19 eV above the valence-band top, and (+1/−2) lies 0.63 eV above the valence-band top.", "With the Fermi level at the valence-band top, the formation energy is 4.72 eV at a charge of −1. By these runs that charge is never stable.", "N₂ and O₂ are taken as no richer than at 1000 K and 1 bar, and all else is at 0 K. With the Fermi level less than 0.15 eV below the conduction-band bottom its energy is below zero, so it would form until it had pushed the Fermi level back.", "Another form of this crystal is 2 meV per atom lower, so this one may be unstable to a distortion that this supercell can't hold."], "on_the_method": {"known_error": "This sort of defect wasn't checked systematically, but donors' levels deeper than 0.1 eV were 0.4 eV from measured ones on average, and anion vacancies' 0.6 eV; formation energies were 0.5 eV off for Schottky and Frenkel pairs, nearly all in halides, and a like calculation of neutral oxygen vacancies was 0.8 eV off."}}, "run_times": {"this_property": ["Our DFT code, r²SCAN single point (40 atoms, 3×3×3 k-mesh): 23 s on 16 vCPUs (Intel Xeon).", "Our DFT code, HSE06 single point with band energies (40 atoms, 3×3×3 k-mesh, bands at 2 k-points): 7.7 min on 32 vCPUs (Intel Xeon).", "Our DFT code, r²SCAN single point with band energies (40 atoms, 48 k-points, bands at 4 k-points): 19 s on 16 vCPUs (Intel Xeon).", "Our DFT code, r²SCAN DFPT Γ-point phonons, permittivity and Born charges with their ground state (40 atoms, 3×3×3 k-mesh, further k-points of its own for the field's response): 8.4 min on 16 vCPUs (Intel Xeon).", "pydefect, finite-size charge corrections, 22 runs: 2 to 6 s each on 4 vCPUs, summing to 63 s.", "Its runs, timed or not, include those on the perfect crystal, and any on an element, but not those behind its hull of competing phases."]}}